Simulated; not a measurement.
{"formula": "CdZn3Se4", "space_group": "P-43m", "property": "point defect", "of": {"defect": "Cd on Zn's site"}, "method": {"name": "DD-RSH-CAM supercell at one k-point, with the atoms held where r²SCAN left them after a search in PBEsol, and corrected for its size", "program": "VASP 6.6.1, with our DFT code for the band gap and the permittivities, and pydefect 0.10.1 for the correction", "known_error": "This sort of defect wasn't checked systematically, but donors' levels deeper than 0.1 eV were 0.4 eV from measured ones on average, and anion vacancies' 0.2 eV."}, "notes": ["An electron that might trap itself beside it wasn't sought. Only the nearest neighbours are listed, so longer bonds may be left out.", "The remaining notes are on the crystal's structure and ground state.", "The gap in r²SCAN is typically 20 to 30% too narrow, by our tests."], "caution": "The crystal's structure or ground state is in some doubt; see the notes after the results.", "structure": {"cell": {"a": 5.783}, "sites": [["Cd", "1a", 0, 0, 0], ["Zn", "3c", 0, 0.5, 0.5], ["Se", "4e", 0.2615, 0.2615, 0.2615]], "relaxed_in": "r²SCAN", "starting_structure": "a calculated one from the Materials Project"}, "values": {"host_band_gap_eV": 2.7, "stable_charges": [0], "transition_levels": []}, "ground_state": {"method": "r²SCAN", "program": "our DFT code", "energy_above_hull_meV_per_atom": 14, "magnetic_order": "none"}, "notes_on_the_results": {"notes": ["Charges from +2 to −2 were calculated, in a supercell of 48 atoms whose images lie 10.0 Å apart. There, at one mean-value k-point, away from Γ, VASP relaxed 17 defect structures with PBEsol, and then, with r²SCAN, the best at each charge that the defect held. A relaxation stops, often at its first step in the second functional, once it is predicted to gain under 4 meV more in the first or 8 meV in the second, and that gain is counted. One that runs out of steps may have up to 50 meV left. The size correction (after Kumagai and Oba) uses a static permittivity of 9.7.", "VASP then ran DD-RSH-CAM on two of the defect's structures and on the perfect cell, with the atoms held. Those are the states that were stable in r²SCAN or might become so, and the hybrid hasn't tested any other charge. The valence-band top is the perfect cell's highest level, moved by r²SCAN's step from its k-point to the true top, and the gap of 2.7 eV is DD-RSH-CAM's by our DFT code. DD-RSH-CAM's share of exact exchange falls from 100% at short range to 16% at long range, which is the inverse of the crystal's electronic permittivity, and is half way between at 0.4 Å.", "The defect is neutral at every Fermi level, with no level found in the gap. No positive state was found to be stable in the gap (though the crossing (+2/0) lies only 0.40 eV inside the valence band). No negative state was found to be stable in the gap.", "Counting from the valence-band top, the study from r²SCAN's energies, in HSE06's gap of 2.1 eV, has no level in the gap.", "At a charge of 0, it has 4 Se at 2.62 Å, where Zn had 4 Se at 2.47 Å.", "The remaining notes are on the crystal's structure and ground state.", "Learned potentials relaxed some other structures of this formula and put them higher, and DFT didn't calculate them, so one may still be lower."]}, "run_times": {"this_property": ["Our DFT code, r²SCAN DFPT permittivity and Born charges with their ground state (8 atoms, 5×5×5 k-mesh, 7×7×7 k-mesh for the density and further k-points of its own for the field's response): 71 s on 4 vCPUs (AMD EPYC).", "Our DFT code, RPA@r²SCAN dielectric matrix at one q-point with its ground state (8 atoms, 4 k-points, 807 empty bands, 150 eV screening cutoff): 13 s on 16 vCPUs (AMD EPYC).", "Our DFT code, DD-RSH-CAM single point (8 atoms, 54 k-points): 25 s on 16 vCPUs (AMD EPYC).", "Our DFT code, r²SCAN single point (8 atoms, 54 k-points): 6 s on 4 vCPUs (Intel Xeon).", "Our DFT code, HSE06 single point (8 atoms, 54 k-points): 16 s on 16 vCPUs (Intel Xeon).", "Our DFT code, r²SCAN single point with band energies (8 atoms, 5×5×5 k-mesh, bands at 4 k-points): 6 s on 4 vCPUs (Intel Xeon).", "Our DFT code, r²SCAN DFPT Γ-point phonons, permittivity and Born charges with their ground state (8 atoms, 5×5×5 k-mesh, 7×7×7 k-mesh for the density and further k-points of its own for the field's response): 54 s on 16 vCPUs (Intel Xeon).", "pydefect, finite-size charge corrections, 18 runs: 2 to 5 s each on 4 vCPUs (AMD EPYC), summing to 52 s.", "Its runs, timed or not, include those on the perfect crystal, and the semilocal search for the defect's structures."]}}